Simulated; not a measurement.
{"formula": "LaYNi4", "space_group": "F-43m", "property": "optical response and colour of a metal", "method": {"name": "r²SCAN", "program": "dft", "known_error": "In our tests on 21 metals, its reflectance near 633 nm missed the measured one by 4 percentage points in the median, but by 19 to 28 in copper, TiN and AuAl₂, and in an earlier test by 38 in VN."}, "notes": ["The spectrum is that of independent particles, without local fields or spin–orbit coupling. The free electrons' damping isn't calculated, but taken as 0.1 eV. The transitions between bands are smeared by 0.1 eV, and their lifetimes, which would smooth peaks and dips, are left out.", "A reflectance is a flat surface's at normal incidence, and the colour is that of its mirror reflection in daylight. They and ε are means over polarisations. The film is free-standing and has that mean ε, and the sunlight is AM1.5G. The sphere is far smaller than the wavelength, and a value for a range is a mean over photon energy. The dip is the lowest clear local minimum from 390 to 750 nm, and its place is only rough.", "r²SCAN misplaces the f levels of La, so the transitions from or to them are unreliable.", "The lowest plasmon is taken as the first energy at which ε₁ rises through zero with an ε₂ under 2, or under 5 if that zero is sharp. The strongest peak of energy loss can lie far higher. Over 8 eV ε₁ often grazes zero, so the plasmon can be many eV wide, and another zero could have counted. Its energy hasn't been tested against measurement."], "values": {"unscreened_plasma_energy_of_free_electrons_eV": 2.9, "lowest_plasmon_eV": 12.89, "interband_onset_eV": null, "reflectance_percent": {"450 nm": 57, "550 nm": 60, "633 nm": 55, "650 nm": 54}, "permittivity_at_633_nm": {"ε1": 2.7, "ε2": 24}, "dip_in_reflectance": {"wavelength_nm": 670, "reflectance_percent": 54}, "interband_ε2": {"0.5 eV": 70, "0.75 eV": 65, "1 eV": 65, "1.25 eV": 48, "1.5 eV": 28, "2 eV": 24, "3 eV": 17, "5 eV": 7.3}, "colour_CIELAB": {"L*": 81, "a*": -4, "b*": 1, "C*": 4}, "sunlight_absorbed_by_an_opaque_piece_percent": 38, "daylight_through_a_10_nm_film_percent": 17, "absorption_of_a_small_sphere_in_water_um2_per_um3": {"400 to 700 nm": 13, "700 to 1350 nm": 4.3}, "mean_interband_ε2_from_800_to_2500_nm": 55}, "structure": {"cell": {"a": 7.218}, "sites": [["La", "4a", 0, 0, 0], ["Y", "4c", 0.25, 0.25, 0.25], ["Ni", "16e", 0.6242, 0.6242, 0.6242]], "relaxed_in": "r²SCAN", "starting_structure": "a calculated one from the Alexandria database"}, "ground_state": {"method": "r²SCAN", "program": "dft", "energy_above_hull_meV_per_atom": 30, "magnetic_order": "none"}, "notes_on_the_results": {"notes": ["The mean ε₁ first rises through zero at 0.28 eV, but with an ε₂ of 92 that is too damped to count as a plasmon. The lowest zero that is sharp, or has little loss, is the plasmon at 12.89 eV.", "Up to 8 eV, the mean ε₂ of the transitions between bands has a local peak of 70 at 0.8 eV. It is already over 1 at 0.3 eV, the lowest energy that is looked at, so no onset is given. A clear window, in which it stays under 1 just above the plasmon, is looked for only where the plasmon lies under 5 eV.", "The absorption of a small sphere of it in water has no strong, clear peak between 0.5 and 5 eV, but rises to 69 μm² per μm³ by 5 eV. The sphere's plasmon needs ε₁ near −3.5 and a small ε₂."]}, "run_times": {"this_property": ["r²SCAN single point with independent-particle optics (6 atoms, 9×9×9 k-mesh, 115 bands, k·p interpolation between the k-points): 43 s on 4 vCPUs (AMD EPYC)."]}}